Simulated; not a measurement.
{"material": "amorphous GaScO₃ on monolayer WSe₂", "family": "amorphous insulators on monolayer channels", "design": {"channel": "WSe2", "host": "Ga", "guest": "Sc", "share": 0.5, "nitrogen": 0}, "what": "one cell of amorphous GaScO₃", "formula": "Ga23Sc23O69", "method": "Quenched from the melt with the learned potential PET-MAD, which also gave the vibrations, and relaxed with its cell in r²SCAN (our DFT code). The gap with vibrations is from one snapshot, so its difference from the gap at rest is noisy. A gap is at Γ. It passes over one filled level for every 20 anions, and up to as many empty ones that are spread over fewer than ten atoms. The optical permittivity is from r²SCAN in VASP.", "check_against_measurements": {"summary": "This method failed its check, against 20 barriers for holes by photoemission on MoS₂ and WS₂ of one or more layers. A change of insulator was 1.31 eV off (root mean square), where 0.5 was allowed and predicting no change gives 1.28. The values were 1.0 eV off, and the worst, one each of TiO₂ and ZnO, 2.5 eV. Three changes of channel on silica were 0.95 eV off, against 0.57. Six conduction edges by internal photoemission were from 0.4 eV too low to 1.4 eV too high. These figures are from before hydrogen was tethered to the anions in the melt. The channel's gap, which the barrier for electrons subtracts, is unchecked, as are the density, the permittivity and the bonds.", "properties": {}}, "caveats": ["By our own rule, a cell is partly crystallised if its cations' strongest Bragg peak is over half a perfect crystal's. Glassy ones have 0.15 to 0.4 of it, and some lie between.", "The hybrid's gaps of these glasses can miss those of real films by about 2 eV either way. Silica's is 9.9 eV against a measured 8.9 (Afanas'ev and Stesmans, 2000)."], "quench_ps": 15.0, "partly_crystallised": false, "density_g_cm3": 4.379, "optical_permittivity_zz": 3.775, "gap_ev": {"r2scan": 3.788, "hse06": 4.885, "dielectric_dependent_pbe0": 5.772, "dielectric_dependent_pbe0_with_vibrations": 5.468}, "cations": {"Ga": {"anions_around": 4.435, "median_bond_angstrom": 1.868}, "Sc": {"anions_around": 5.913, "median_bond_angstrom": 2.113}}, "largest_force_left_ev_angstrom": 0.056, "structure_from_learned_potential": {"lattice_angstrom": [[11.26, 0.0, 0.0], [0.0, 11.26, 0.0], [0.0, 0.0, 11.26]], "sites_fractional": [["O", 0.7372, 0.2548, 0.6794], ["Sc", 0.5272, 0.9007, 0.9266], ["Sc", 0.7512, 0.3491, 0.0813], ["O", 0.1399, 0.1921, 0.056], ["O", 0.0571, 0.5662, 0.584], ["O", 0.3996, 0.8217, 0.8353], ["O", 0.7557, 0.2085, 0.1944], ["Ga", 0.7377, 0.8459, 0.3525], ["O", 0.3105, 0.223, 0.8548], ["O", 0.1569, 0.4059, 0.2515], ["O", 0.6827, 0.9642, 0.0108], ["O", 0.884, 0.9471, 0.4104], ["O", 0.577, 0.6093, 0.7633], ["O", 0.2767, 0.6614, 0.4524], ["O", 0.5169, 0.0727, 0.2073], ["Sc", 0.73, 0.3327, 0.3445], ["Sc", 0.3786, 0.3752, 0.7621], ["O", 0.2354, 0.9772, 0.7426], ["O", 0.1906, 0.4088, 0.7549], ["Sc", 0.1461, 0.2698, 0.8836], ["Ga", 0.656, 0.0918, 0.123], ["Ga", 0.8407, 0.0986, 0.3299], ["Sc", 0.887, 0.6231, 0.2159], ["Sc", 0.6338, 0.2445, 0.8352], ["Ga", 0.3689, 0.6482, 0.0368], ["O", 0.6105, 0.2177, 0.0197], ["Ga", 0.0802, 0.4143, 0.6321], ["Ga", 0.7219, 0.6744, 0.7328], ["Ga", 0.2095, 0.3282, 0.123], ["O", 0.5873, 0.7823, 0.2902], ["O", 0.487, 0.7658, 0.0476], ["O", 0.7718, 0.6189, 0.8843], ["O", 0.9961, 0.6488, 0.0671], ["O", 0.2205, 0.7008, 0.7411], ["O", 0.7622, 0.7739, 0.6069], ["Ga", 0.1078, 0.7726, 0.105], ["O", 0.1489, 0.9121, 0.017], ["O", 0.1277, 0.9875, 0.2572], ["O", 0.219, 0.6991, 0.9921], ["Sc", 0.0055, 0.3723, 0.3478], ["O", 0.9548, 0.2131, 0.3198], ["Ga", 0.5282, 0.9947, 0.3535], ["O", 0.0006, 0.5818, 0.8422], ["O", 0.3842, 0.5646, 0.8902], ["Ga", 0.6149, 0.8804, 0.6226], ["O", 0.0014, 0.0458, 0.6079], ["O", 0.1784, 0.4172, 0.9876], ["O", 0.374, 0.357, 0.4145], ["Sc", 0.898, 0.1568, 0.7066], ["Ga", 0.1001, 0.0424, 0.1066], ["Ga", 0.6109, 0.7161, 0.1438], ["Ga", 0.4949, 0.4984, 0.2321], ["O", 0.6402, 0.9304, 0.4584], ["O", 0.8021, 0.537, 0.6616], ["O", 0.7499, 0.9799, 0.2386], ["Sc", 0.8389, 0.8985, 0.0933], ["O", 0.9486, 0.3451, 0.7038], ["Ga", 0.1603, 0.0289, 0.6083], ["Sc", 0.6057, 0.1693, 0.561], ["O", 0.3908, 0.9053, 0.3564], ["O", 0.7978, 0.9941, 0.679], ["Sc", 0.5787, 0.5207, 0.9157], ["Sc", 0.9004, 0.6158, 0.5012], ["O", 0.4905, 0.768, 0.5863], ["O", 0.9648, 0.8289, 0.1961], ["Sc", 0.3897, 0.0918, 0.7352], ["Ga", 0.7719, 0.9522, 0.8416], ["O", 0.2647, 0.1579, 0.5989], ["O", 0.9966, 0.7816, 0.5309], ["O", 0.0218, 0.1513, 0.8378], ["O", 0.1793, 0.9221, 0.4821], ["O", 0.8177, 0.7036, 0.365], ["Sc", 0.2001, 0.5814, 0.3062], ["O", 0.9046, 0.3298, 0.984], ["Ga", 0.8941, 0.9106, 0.5741], ["O", 0.5393, 0.0242, 0.6584], ["Sc", 0.2311, 0.8465, 0.8594], ["O", 0.0144, 0.5741, 0.3436], ["O", 0.7425, 0.1775, 0.438], ["Sc", 0.0424, 0.8559, 0.3511], ["O", 0.2734, 0.1586, 0.3372], ["O", 0.8888, 0.8538, 0.9137], ["O", 0.3669, 0.276, 0.1195], ["Sc", 0.4159, 0.6711, 0.7247], ["O", 0.9367, 0.0552, 0.0785], ["Sc", 0.1739, 0.5569, 0.8781], ["O", 0.8561, 0.4241, 0.4578], ["O", 0.4929, 0.3601, 0.8974], ["Ga", 0.4775, 0.4538, 0.4982], ["O", 0.7678, 0.7304, 0.1146], ["Sc", 0.4436, 0.7388, 0.4182], ["O", 0.4928, 0.2465, 0.6972], ["O", 0.5848, 0.5527, 0.1007], ["O", 0.6223, 0.3726, 0.5055], ["O", 0.4045, 0.5007, 0.6354], ["O", 0.6478, 0.8478, 0.7985], ["Ga", 0.258, 0.9977, 0.3554], ["Ga", 0.4357, 0.219, 0.9828], ["Sc", 0.1577, 0.7093, 0.5754], ["Ga", 0.7661, 0.3924, 0.5927], ["O", 0.505, 0.5689, 0.3822], ["Ga", 0.9083, 0.6903, 0.9356], ["O", 0.8189, 0.4496, 0.2145], ["O", 0.1727, 0.7447, 0.252], ["Sc", 0.4399, 0.2294, 0.2843], ["O", 0.4679, 0.0703, 0.9049], ["O", 0.4949, 0.138, 0.4301], ["O", 0.5701, 0.3563, 0.2544], ["Sc", 0.8734, 0.455, 0.8313], ["Ga", 0.9181, 0.1682, 0.9654], ["O", 0.7106, 0.398, 0.8944], ["O", 0.117, 0.3383, 0.4929], ["Ga", 0.2559, 0.2563, 0.4683], ["O", 0.3524, 0.5662, 0.1803], ["O", 0.7885, 0.1218, 0.8661]]}, "structure_after_r2scan": {"lattice_angstrom": [[11.51, -0.007, 0.239], [-0.007, 10.955, -0.048], [0.239, -0.048, 11.257]], "sites_fractional": [["O", 0.7362, 0.2519, 0.6757], ["Sc", 0.5296, 0.9018, 0.9278], ["Sc", 0.7349, 0.3606, 0.0784], ["O", 0.1429, 0.1934, 0.0603], ["O", 0.0598, 0.5666, 0.5813], ["O", 0.3997, 0.8313, 0.8393], ["O", 0.7564, 0.2129, 0.1872], ["Ga", 0.7386, 0.8451, 0.3547], ["O", 0.3139, 0.2189, 0.8589], ["O", 0.1614, 0.4029, 0.2585], ["O", 0.6848, 0.9613, 0.0129], ["O", 0.882, 0.9489, 0.4121], ["O", 0.5777, 0.6109, 0.7593], ["O", 0.2742, 0.662, 0.4531], ["O", 0.5183, 0.065, 0.2021], ["Sc", 0.7272, 0.3394, 0.3386], ["Sc", 0.3783, 0.3755, 0.7634], ["O", 0.2344, 0.9773, 0.7424], ["O", 0.1892, 0.4075, 0.7581], ["Sc", 0.1508, 0.2652, 0.888], ["Ga", 0.657, 0.0955, 0.121], ["Ga", 0.8408, 0.0992, 0.325], ["Sc", 0.8884, 0.6209, 0.216], ["Sc", 0.6313, 0.2371, 0.8326], ["Ga", 0.3681, 0.6462, 0.0366], ["O", 0.6072, 0.2238, 0.0231], ["Ga", 0.0835, 0.4145, 0.6375], ["Ga", 0.7218, 0.6766, 0.7322], ["Ga", 0.2147, 0.3297, 0.1249], ["O", 0.5894, 0.7873, 0.2865], ["O", 0.4945, 0.7568, 0.0432], ["O", 0.7708, 0.6221, 0.8813], ["O", 0.9976, 0.6479, 0.0604], ["O", 0.2211, 0.7014, 0.7451], ["O", 0.7573, 0.7766, 0.6026], ["Ga", 0.1049, 0.7712, 0.1055], ["O", 0.1435, 0.9147, 0.0195], ["O", 0.127, 0.9883, 0.2625], ["O", 0.2229, 0.6985, 0.9959], ["Sc", 0.0119, 0.3638, 0.3577], ["O", 0.9602, 0.2067, 0.3104], ["Ga", 0.5295, 0.9833, 0.346], ["O", 0.9978, 0.5802, 0.8388], ["O", 0.3875, 0.5635, 0.889], ["Ga", 0.614, 0.8756, 0.6195], ["O", 0.0057, 0.0493, 0.6084], ["O", 0.1816, 0.4188, 0.991], ["O", 0.3756, 0.3575, 0.4153], ["Sc", 0.9011, 0.1599, 0.7121], ["Ga", 0.0934, 0.0461, 0.1151], ["Ga", 0.616, 0.7137, 0.1399], ["Ga", 0.4928, 0.4956, 0.2297], ["O", 0.6376, 0.932, 0.4577], ["O", 0.803, 0.5374, 0.6582], ["O", 0.7517, 0.9789, 0.2398], ["Sc", 0.8414, 0.9, 0.0944], ["O", 0.9492, 0.3454, 0.7022], ["Ga", 0.1613, 0.0308, 0.6116], ["Sc", 0.6056, 0.1657, 0.5541], ["O", 0.3889, 0.8999, 0.3534], ["O", 0.8048, 0.9969, 0.6859], ["Sc", 0.5764, 0.5222, 0.9111], ["Sc", 0.9041, 0.6127, 0.4994], ["O", 0.4875, 0.768, 0.5863], ["O", 0.9626, 0.8301, 0.198], ["Sc", 0.3918, 0.0893, 0.7335], ["Ga", 0.7721, 0.9521, 0.8461], ["O", 0.2682, 0.1592, 0.6028], ["O", 0.9944, 0.7818, 0.5324], ["O", 0.0201, 0.1566, 0.8437], ["O", 0.1795, 0.916, 0.4861], ["O", 0.8179, 0.7015, 0.3667], ["Sc", 0.1991, 0.5806, 0.3098], ["O", 0.894, 0.3418, 0.983], ["Ga", 0.895, 0.9144, 0.5744], ["O", 0.5444, 0.0231, 0.6602], ["Sc", 0.2317, 0.8495, 0.8635], ["O", 0.0118, 0.57, 0.3418], ["O", 0.7424, 0.1818, 0.4317], ["Sc", 0.0376, 0.8553, 0.3524], ["O", 0.2773, 0.1544, 0.34], ["O", 0.8893, 0.8566, 0.9124], ["O", 0.3682, 0.2772, 0.1226], ["Sc", 0.4164, 0.6718, 0.7283], ["O", 0.9365, 0.0602, 0.082], ["Sc", 0.1643, 0.5592, 0.8822], ["O", 0.8559, 0.4206, 0.4536], ["O", 0.4931, 0.3582, 0.8921], ["Ga", 0.478, 0.4528, 0.4975], ["O", 0.7719, 0.7259, 0.1124], ["Sc", 0.4389, 0.736, 0.4206], ["O", 0.4891, 0.2471, 0.6888], ["O", 0.5904, 0.5438, 0.0981], ["O", 0.622, 0.3769, 0.5035], ["O", 0.4034, 0.5036, 0.6352], ["O", 0.6494, 0.8474, 0.8008], ["Ga", 0.2564, 0.9902, 0.3549], ["Ga", 0.4385, 0.222, 0.984], ["Sc", 0.1574, 0.716, 0.5796], ["Ga", 0.7607, 0.3918, 0.5878], ["O", 0.5046, 0.5689, 0.3788], ["Ga", 0.905, 0.69, 0.9358], ["O", 0.8037, 0.4587, 0.2123], ["O", 0.1661, 0.7432, 0.251], ["Sc", 0.441, 0.2232, 0.2845], ["O", 0.4844, 0.0794, 0.8966], ["O", 0.4978, 0.1324, 0.4264], ["O", 0.5689, 0.3528, 0.2541], ["Sc", 0.8678, 0.4537, 0.8285], ["Ga", 0.9134, 0.1765, 0.9715], ["O", 0.705, 0.3971, 0.8883], ["O", 0.1182, 0.3312, 0.4977], ["Ga", 0.2594, 0.2557, 0.4713], ["O", 0.3541, 0.5652, 0.1819], ["O", 0.7894, 0.1273, 0.8725]]}, "run_times": ["r²SCAN and HSE06 on the channel in our DFT code, 2 runs (3 to 12 atoms): 24 to 45 s each on 16 vCPUs (AMD EPYC, Intel Xeon).", "melt, quench and vibrations of the glass with PET-MAD, 6 runs (115 atoms): 1,742 to 2,979 s each on 4 vCPUs (AMD EPYC, Intel Xeon).", "r²SCAN relaxation of the glass in our DFT code, 6 runs (115 atoms): 110 to 466 s each on 16 vCPUs (AMD EPYC, Intel Xeon).", "levels of the glass in our DFT code, once with HSE06 and twice with dielectric-dependent PBE0, 6 runs (115 atoms): 327 to 579 s each on 16 vCPUs (AMD EPYC).", "melt and quench of the film with PET-MAD, 16 runs (147 atoms): 1,223 to 2,974 s each on 4 vCPUs (AMD EPYC, Intel Xeon).", "relaxation of the sheet on the film with PET-MAD and D3, 16 runs (183 atoms): 375 to 988 s each on 4 vCPUs (AMD EPYC, Intel Xeon).", "r²SCAN+rVV10 relaxation of the stack in our DFT code, 16 runs (183 atoms): 73 to 356 s each on 16 vCPUs (AMD EPYC, Intel Xeon)."]}